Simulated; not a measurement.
{"formula": "NaHg2MnCl8", "space_group": "P-1", "property": "band gap", "method": {"name": "HSE06, without phonons or spin–orbit coupling, but for the values that name the coupling", "program": "dft", "known_error": "In our tests on 44 magnetic insulators of 3d metals, HSE06 missed the measured gap, mostly an edge of absorption, by 0.7 eV on average, and was usually too wide."}, "notes": ["The least direct gap is taken within one spin.", "HSE06's band edges were sought on its k-mesh, at points where the ground state's bands lie at or near their edges, and where its own levels pointed to a narrower gap. So a place that symmetry doesn't fix is usually taken from those bands, and is only rough.", "That is with the moments along c, and is only an estimate, since a magnet's band edges may be other states in the two methods.", "Coordinates of k are in the reciprocal axes of the conventional cell.", "The remaining notes are on the crystal's structure and ground state.", "r²SCAN+U+rVV10 can choose the wrong magnetic order, or give one to a crystal that really has none."], "caution": "The crystal's structure or ground state is in some doubt; see the notes after the results.", "structure": {"cell": {"a": 6.371, "b": 6.213, "c": 7.938, "alpha": 105.96, "beta": 91.69, "gamma": 102.51}, "sites": [["Na", "1a", 0, 0, 0], ["Hg", "2i", 0.4751, 0.7531, 0.2061], ["Mn", "1b", 0, 0, 0.5], ["Cl", "2i", 0.0755, 0.7219, 0.2087], ["Cl", "2i", 0.1408, 0.811, 0.6654], ["Cl", "2i", 0.3451, 0.2446, 0.5117], ["Cl", "2i", 0.4147, 0.2586, 0.089]], "relaxed_in": "r²SCAN+U+rVV10 (U = 1.7 eV on Mn)", "starting_structure": "a calculated one from the Alexandria database"}, "values": {"band_gap_eV": 1.91, "gap_type": "indirect", "valence_top_at": "zone-boundary point k = (0, 0.5, 0)", "conduction_bottom_at": "zone-boundary point k = (0.5, −0.5, 0.5)", "least_direct_gap_eV": 2.14, "least_direct_gap_at": "near k = (−0.18, 0.39, 0.1)", "band_gap_with_spin_orbit_eV": 1.9, "sizes_of_the_largest_moments_within_atomic_spheres_μB": {"Mn": 3.73}}, "ground_state": {"method": "r²SCAN+U+rVV10", "program": "dft", "energy_above_hull_meV_per_atom": 27, "band_gap_eV": 0.84, "band_gap_with_spin_orbit_eV": 0.84, "magnetic_order": "ferromagnetic", "kind_of_order_is_decided_in_this_method": false}, "notes_on_the_results": {"notes": ["Both edges belong to the majority spin.", "The gap with spin–orbit coupling is HSE06's, less the 0.01 eV that the coupling takes from the gap in r²SCAN+U+rVV10 on this structure.", "The remaining notes are on the crystal's structure and ground state.", "The crystal's relaxation moved far from the starting structure.", "The magnetic order is undecided, since the lowest states are too close to rank with confidence.", "The gap depends on the order: in r²SCAN+U+rVV10 and on the same k-points, another state, with opposed spins and no net moment, has a gap that is 0.21 eV wider."]}, "run_times": {"this_property": ["HSE06 single point with band energies (12 atoms, 24 k-points, bands at 6 k-points, spin-polarised): 58 s on 16 vCPUs (Intel Xeon)."]}}